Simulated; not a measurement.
{"material": "amorphous Al₅₂Hf₄₈ oxide", "family": "amorphous high-κ oxides", "design": {"base": "Al", "second": "Hf", "second_percent": 48, "third": null, "third_percent": 0, "fourth": null, "fourth_percent": 0, "nitrogen": 0}, "nominal_atomic_percent": {"Al": 18.98, "Hf": 17.52, "O": 63.5}, "method": "One cell of this glass, which learned potentials quenched from the melt and DFT then relaxed. One cell's values scatter about the glass's. Springs kept the hot anions from pairing. So fast a quench leaves more disorder than a real glass has, and the composition may really crystallise or unmix. VASP then calculated the cells in r²SCAN+rVV10 at one k-point, without spin. A cell counts as relaxed if no force is over 0.15 eV/Å. A learned potential proposes how the ions follow a strain or a field, and directions in which it slides are pinned. That can leave one cell's modulus a fifth too high. The moduli are Voigt's averages, an upper bound. Neighbours are counted within 1.32 times the cation's usual distance to its three nearest anions, and their means are over the cations. The mean bond length averages each kind of bond's median. The formation energy is from the elements' crystals and molecules, whose runs had their own cutoff and k-meshes, with no correction. The electrons' responses are plain r²SCAN's. The spectrum is of independent electrons on a finer mesh, with the empty bands raised by HSE06's shift. Tauc's line is fitted where α is 30,000 to 200,000 per cm, and no gap is given where it ends well below the cells' lowest transitions. The index is at 633 nm, from ε∞ in a finite field, with that spectrum's dispersion.", "check_against_measurements": {"summary": "Against measurements on dense films and bulk glasses of oxides and oxynitrides, this method's mean error, and its root-mean-square error in a change, were: density 1% low and 5% (45 cases); Young's modulus 18% low and 21% (29 cases); index 1% high and 3% (34 cases); dielectric constant κ 3% low and 37% (76 cases); Tauc gap 13% low and 23% (31 cases, and 1 with no value). Over amorphous materials of all sorts, they were 1% high and 2% for 50 bond lengths, and 1% high and 13% for 53 coordination numbers. No formation energy or thermal conductivity was compared.", "properties": {"density": {"bar": "met", "least_change_taken_as_resolved": "12%"}, "Young's modulus": {"bar": "missed, with an error in a change of 21% (23% among films), against a bar of 11% and 64% for predicting no change", "least_change_taken_as_resolved": "26%"}, "refractive index": {"bar": "missed, with an error in a change of 4.1% among films, against a bar of 3.5% and 19% for predicting no change", "least_change_taken_as_resolved": "7%"}, "dielectric constant κ": {"bar": "missed, with an error in a change of 37% (45% among films), against a bar of 15% and 90% for predicting no change", "least_change_taken_as_resolved": "57%"}, "Tauc gap": {"bar": "missed, with an error in a change of 23%, against a bar of 9% and 39% for predicting no change", "least_change_taken_as_resolved": "26%"}, "mean bond length": {"bar": "missed, with an error in a change of 2.7% among films, against a bar of 2% and 22% for predicting no change", "least_change_taken_as_resolved": "4%"}, "mean coordination number": {"bar": "missed, with an error in a change of 13% (15% among films), against a bar of 10% and 69% for predicting no change", "least_change_taken_as_resolved": "17%"}}}, "atoms_in_the_cell": {"Al": 20, "Hf": 18, "O": 66}, "density_g_per_cm3": 6.531, "youngs_modulus_gpa": 166.499, "mean_coordination": 5.237, "mean_bond_length_angstrom": 1.965, "formation_energy_ev_per_atom": -3.484, "static_dielectric_constant": 12.308, "refractive_index": 1.887, "tauc_gap_ev": 5.957, "bulk_modulus_gpa": 148.249, "shear_modulus_gpa": 63.413, "electronic_dielectric_constant": 3.481, "hse06_gap_between_levels_at_gamma_ev": 5.616, "failures": [], "structure_from_the_learned_potential": {"cubic_cell_side_angstrom": 10.697, "positions_angstrom": {"Al": [[3.757, 6.646, 4.374], [1.426, 4.37, 0.06], [8.956, 8.235, 4.814], [7.715, 3.871, 7.106], [8.353, 0.979, 2.942], [7.204, 1.864, 9.866], [2.934, 8.677, 2.187], [7.071, 9.648, 6.777], [8.558, 6.545, 2.107], [1.794, 3.956, 5.663], [4.604, 7.921, 6.866], [5.967, 2.369, 4.877], [0.762, 9.469, 5.841], [9.574, 5.492, 9.697], [2.265, 9.916, 7.82], [8.278, 3.899, 1.435], [10.548, 9.059, 2.615], [6.738, 6.706, 10.406], [4.53, 6.165, 1.541], [9.877, 5.439, 5.822]], "Hf": [[8.917, 0.921, 5.794], [7.82, 9.59, 0.784], [10.067, 2.933, 8.287], [3.64, 3.319, 3.323], [6.645, 5.629, 4.211], [2.686, 2.866, 8.345], [1.048, 5.818, 2.803], [4.891, 4.765, 7.201], [4.037, 10.341, 4.955], [0.72, 7.938, 10.584], [0.325, 2.354, 2.898], [4.25, 8.654, 9.909], [7.906, 6.841, 7.522], [1.599, 0.735, 10.456], [4.988, 3.49, 0.228], [1.736, 6.505, 7.951], [9.509, 10.2, 8.776], [4.977, 0.374, 1.28]], "O": [[8.001, 7.222, 3.752], [5.834, 9.561, 0.229], [6.68, 5.216, 7.867], [0.969, 5.432, 6.345], [3.701, 4.608, 1.591], [2.09, 4.809, 9.055], [2.418, 7.352, 3.27], [3.312, 10.338, 0.22], [8.13, 9.667, 5.31], [2.275, 10.444, 5.931], [9.586, 8.992, 10.515], [5.7, 5.487, 0.409], [7.456, 7.575, 1.1], [3.951, 9.951, 2.89], [8.234, 8.788, 8.038], [10.641, 8.893, 4.383], [9.107, 2.814, 6.405], [7.997, 5.141, 5.673], [6.171, 3.185, 6.414], [9.096, 10.018, 2.345], [0.976, 9.738, 9.29], [2.242, 2.701, 10.386], [7.643, 5.004, 2.625], [7.034, 3.197, 0.431], [3.871, 7.704, 1.04], [5.49, 1.523, 10.272], [1.101, 3.958, 1.884], [9.949, 1.044, 4.035], [1.028, 2.95, 7.12], [4.516, 3.681, 8.974], [6.904, 0.42, 1.986], [4.411, 1.62, 4.424], [7.895, 0.45, 7.477], [9.058, 2.486, 2.134], [5.033, 5.829, 5.479], [1.301, 9.123, 1.595], [6.366, 7.915, 6.665], [3.928, 8.23, 5.252], [4.21, 2.204, 1.717], [10.53, 1.306, 9.339], [2.44, 7.689, 9.57], [0.99, 1.091, 1.629], [3.923, 9.208, 7.96], [8.159, 6.484, 9.476], [10.388, 10.51, 6.805], [3.349, 3.627, 6.512], [7.998, 2.897, 8.689], [1.287, 6.106, 0.746], [1.802, 2.739, 4.281], [2.583, 0.876, 8.502], [5.669, 7.484, 9.289], [9.13, 5.33, 0.793], [5.57, 10.383, 6.102], [5.077, 6.548, 3.137], [3.738, 6.476, 7.487], [9.331, 4.972, 7.742], [7.433, 1.538, 4.407], [5.553, 3.792, 3.823], [10.525, 4.005, 9.935], [8.124, 0.381, 10.118], [10.211, 7.329, 2.235], [1.428, 8.385, 7.053], [10.437, 5.066, 4.121], [9.443, 7.178, 6.14], [2.701, 5.072, 4.209], [0.026, 6.745, 9.131]]}}, "structure_relaxed_by_dft": {"cubic_cell_side_angstrom": 10.692, "positions_angstrom": {"Al": [[3.754, 6.647, 4.364], [1.441, 4.369, 0.067], [8.956, 8.232, 4.81], [7.708, 3.864, 7.101], [8.349, 0.972, 2.942], [7.184, 1.86, 9.854], [2.937, 8.678, 2.17], [7.07, 9.641, 6.775], [8.553, 6.539, 2.106], [1.789, 3.947, 5.669], [4.608, 7.919, 6.853], [5.959, 2.369, 4.875], [0.757, 9.464, 5.842], [9.578, 5.487, 9.694], [2.263, 9.91, 7.818], [8.269, 3.894, 1.433], [10.546, 9.06, 2.614], [6.736, 6.697, 10.399], [4.524, 6.161, 1.533], [9.878, 5.426, 5.815]], "Hf": [[8.908, 0.92, 5.79], [7.808, 9.59, 0.786], [10.056, 2.93, 8.291], [3.637, 3.321, 3.331], [6.638, 5.645, 4.213], [2.695, 2.869, 8.344], [1.052, 5.816, 2.796], [4.893, 4.764, 7.2], [4.035, 10.338, 4.952], [0.717, 7.942, 10.578], [0.317, 2.36, 2.9], [4.253, 8.656, 9.898], [7.913, 6.834, 7.52], [1.593, 0.734, 10.451], [4.973, 3.486, 0.226], [1.747, 6.503, 7.955], [9.5, 10.197, 8.776], [4.965, 0.375, 1.284]], "O": [[7.996, 7.222, 3.748], [5.831, 9.566, 0.223], [6.685, 5.214, 7.862], [0.969, 5.425, 6.35], [3.685, 4.609, 1.588], [2.107, 4.81, 9.063], [2.42, 7.352, 3.254], [3.305, 10.325, 0.227], [8.136, 9.662, 5.315], [2.271, 10.436, 5.925], [9.577, 8.996, 10.515], [5.693, 5.477, 0.399], [7.453, 7.566, 1.097], [3.951, 9.948, 2.889], [8.235, 8.782, 8.037], [10.635, 8.895, 4.381], [9.106, 2.815, 6.404], [7.994, 5.136, 5.673], [6.165, 3.182, 6.413], [9.091, 10.015, 2.346], [0.968, 9.735, 9.279], [2.26, 2.696, 10.386], [7.631, 4.998, 2.624], [7.028, 3.187, 0.428], [3.875, 7.702, 1.029], [5.471, 1.525, 10.268], [1.099, 3.951, 1.877], [9.946, 1.037, 4.037], [1.03, 2.948, 7.129], [4.521, 3.682, 8.962], [6.892, 0.419, 1.993], [4.401, 1.623, 4.425], [7.889, 0.452, 7.477], [9.051, 2.483, 2.135], [5.027, 5.838, 5.477], [1.301, 9.121, 1.589], [6.371, 7.907, 6.65], [3.922, 8.228, 5.243], [4.226, 2.208, 1.733], [10.518, 1.309, 9.358], [2.434, 7.703, 9.56], [1.009, 1.099, 1.638], [3.923, 9.202, 7.948], [8.161, 6.471, 9.475], [10.385, 10.51, 6.809], [3.348, 3.63, 6.505], [7.991, 2.891, 8.683], [1.297, 6.107, 0.746], [1.792, 2.744, 4.283], [2.579, 0.873, 8.502], [5.679, 7.486, 9.281], [9.134, 5.326, 0.797], [5.572, 10.374, 6.093], [5.077, 6.548, 3.127], [3.74, 6.479, 7.486], [9.331, 4.967, 7.743], [7.426, 1.533, 4.406], [5.548, 3.799, 3.834], [10.537, 4.006, 9.928], [8.108, 0.38, 10.113], [10.208, 7.325, 2.24], [1.421, 8.378, 7.054], [10.436, 5.043, 4.115], [9.444, 7.168, 6.126], [2.701, 5.079, 4.207], [0.029, 6.744, 9.127]]}}, "run_times": ["melt and quench on the learned potential PET-MAD-S 1.6, 6 runs (96 to 104 atoms): 3,528 to 4,464 s each on 4 vCPUs (Intel Xeon).", "r²SCAN+rVV10 relaxation in VASP, 6 runs (96 to 104 atoms): 186 to 567 s each on 16 vCPUs (AMD EPYC, Intel Xeon).", "r²SCAN response to a field in VASP, 4 runs (96 to 104 atoms): 713 to 1,488 s each on 16 vCPUs (AMD EPYC, Intel Xeon).", "r²SCAN+rVV10 force constants in VASP, 4 runs (96 to 104 atoms): 436 to 509 s each on 16 vCPUs (Intel Xeon).", "r²SCAN+rVV10 elastic constants in VASP, 6 runs (96 to 104 atoms): 634 to 1,159 s each on 16 vCPUs (AMD EPYC, Intel Xeon).", "HSE06 levels in VASP, 4 runs (96 to 104 atoms): 112 to 188 s each on 16 vCPUs (AMD EPYC, Intel Xeon).", "r²SCAN optical spectrum in VASP, 4 runs (96 to 104 atoms): 431 to 825 s each on 16 vCPUs (AMD EPYC, Intel Xeon)."]}